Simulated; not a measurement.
{"formula": "InAlF6", "space_group": "R-3", "property": "dielectric response", "method": {"name": "r²SCAN perturbation theory, at 0 K", "program": "dft", "known_error": "In our tests against measurements, in r²SCAN, electronic permittivities of main-group and closed-shell compounds were typically 4% too high (65 crystals), and static ones under 20 were 4% off (85, mostly measured at room temperature)."}, "notes": ["The indices and the reflectance, at normal incidence, hold well below the gap and above the vibrations, and the polarisability is by Clausius and Mossotti's relation. A single permittivity is a mean over directions, and the single index and the reflectance follow from the mean electronic permittivity. The principal indices are listed lowest first, and the birefringence is their spread.", "Tensors have x along a and y in the plane of a and b, and a Born tensor is that of the atom at its site's listed position, with a row for each direction of the field.", "The listed frequencies are harmonic, at Γ and transverse, with each degenerate set given once. Stability away from Γ wasn't calculated.", "The remaining notes are on the crystal's structure and ground state.", "The gap of a halide in r²SCAN is typically 25 to 35% too narrow, by our tests."], "values": {"static_permittivity": 5.29, "electronic_permittivity": 2.1, "ionic_permittivity": 3.2, "refractive_index": 1.45, "principal_refractive_indices": [1.446, 1.446, 1.452], "birefringence": 0.006, "reflectance_below_the_gap": 0.034, "electronic_polarisability_Å3_per_formula_unit": 6.39, "static_permittivity_tensor": [[5.09, 0, 0], [0, 5.09, 0], [0, 0, 5.7]], "electronic_permittivity_tensor": [[2.09, 0, 0], [0, 2.09, 0], [0, 0, 2.11]], "born_charges_e": [{"site": "In", "mean": 3.18, "tensor": [[3.17, -0.12, 0], [0.12, 3.17, 0], [0, 0, 3.2]]}, {"site": "Al", "mean": 3.08, "tensor": [[3.03, 0.33, 0], [-0.33, 3.03, 0], [0, 0, 3.18]]}, {"site": "F", "mean": -1.04, "tensor": [[-1.16, -0.27, 0.39], [-0.2, -0.91, 0.23], [0.38, 0.25, -1.06]]}], "infrared_active_frequencies_cm-1": [176, 176, 234, 279, 437, 444, 597, 598], "permittivity_that_each_adds": [0.65, 0.7, 0.59, 0.24, 0.01, 0.23, 0.29, 0.48], "other_optical_frequencies_cm-1": [132, 219, 312, 334, 446, 643], "highest_polar_longitudinal_frequency_cm-1": 725}, "structure": {"cell": {"a": 5.067, "c": 13.488}, "sites": [["In", "3a", 0, 0, 0], ["Al", "3b", 0, 0, 0.5], ["F", "18f", 0.027, 0.3944, 0.2441]], "relaxed_in": "r²SCAN", "starting_structure": "a calculated one from the Alexandria database"}, "ground_state": {"method": "r²SCAN", "program": "dft", "energy_above_hull_meV_per_atom": 0, "magnetic_order": "none"}, "notes_on_the_results": {"notes": ["Of the 3.20 that the ions add to the mean permittivity, 0.70 comes from the vibration at 176 cm⁻¹ (kinetic energy 80% F and 20% In), 0.65 from that at 176 cm⁻¹ (67% F and 33% In) and 0.59 from that at 234 cm⁻¹ (69% F and 24% In). The polar vibrations' mean frequency, weighted by what each adds and taken over inverse squares, is 229 cm⁻¹.", "The lowest optical vibration's kinetic energy is 100% F, and the highest one's 100% F.", "The structure's symmetry forbids piezoelectricity."]}, "run_times": {"this_property": ["r²SCAN DFPT Γ-point phonons, permittivity and Born charges with their ground state (8 atoms, 98 k-points, further k-points of its own for the field's response): 11 s on 16 vCPUs (AMD EPYC)."]}}